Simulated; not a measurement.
{"what": "The least recoil energy that knocks HCl off a surface, as in sputtering and in the ion step of plasma atomic layer etching", "surface": "a rearranged form of amorphous SiO₂ with free OH, then modified (added HCl: 4 in the cell, or 2.8 per nm²)", "kick": "It's given to the group HCl, led by its Cl, along the outward normal.", "series": "Other records change the material, its ending, the modifier, its coverage, the kicked atoms or the angle.", "method": "Born–Oppenheimer molecular dynamics in plane-wave PAW DFT, with r²SCAN in VASP, a cutoff of 400 eV and no dipole correction. It has Γ alone, Gaussian smearing of 0.08 eV, whose free energy it follows, and the PAW files Cl, H, O and Si.", "search": "The kicked atoms are given one common velocity, and the rest start still, at 0 K. Velocity Verlet moves them on VASP's forces, with no thermostat and a time step that keeps each move under about 0.1 Å. As bonds stretch, the electrons are solved again from spin-polarised starts, and a lower state is taken. A trial near the threshold then goes back to about where that state became the lower. The energy that it still gains is added to the outward motion of the kicked atoms and their ligands. A trial ends once the leading atom has turned back, or has come clear, with whatever it carries, by 2.5 Å more than the covalent radii's sum and at least 4 Å, or by 0.8 Å less once it's over the whole slab and pulled by under 0.2 eV/Å. One that does neither in 1.6 ps or 700 steps, or that nears the slab's next image, counts as not leaving. One that is clear counts as leaving if it has energy to spare. That is its kinetic energy along the normal, less the binding that remains and the numerical drift of the total energy, of which a hot molecule, or one with atoms that weren't kicked, is charged only its rise's share. The binding comes from the slab and the fragment calculated apart, each neutral and as it stands. Kicks are tried until one that takes it off and one that doesn't lie within 6%. That assumes that a stronger kick never does less, which can fail where the atom runs into others or can take them with it. Where that seemed likely, a weaker kick was tried too.", "limits": "This is one site and one direction, and counts only the first flight. What leaves is taken to be neutral, and the electrons stay in their lowest state that was found. Their total spin is free to change, which a real flight may be too quick for, and would then cost more. There are no vibrations, which would spread the threshold, and no spin–orbit coupling, which would lower it for a heavy open-shell atom. It isn't the ion energy at which sputtering begins, since an ion passes on only part of its energy, and that has to be turned outwards.", "check_against_measurements": "Three thresholds in r²SCAN were checked against electron-beam damage. A threshold's largest part is the energy to free an atom, which was checked by 24 elements' cohesive energies, without zero-point or spin–orbit terms. In r²SCAN those are a mean of 0.36 eV (6%) off, and the differences between elements 0.51 eV (25%), of which 94% have the right sign. The three thresholds meet the marks that were set beforehand, and those differences miss theirs, of 20%. Neither check has a surface of this sort, so it's unchecked.", "slab": "Cl₄H₁₂O₅₈Si₂₉, over 145 Å². The slab was cut from a glass that the learned potential PET-MAD-S 1.6 quenched from the melt, and that r²SCAN+rVV10 relaxed to zero stress. Its lower part is held, and the cut bonds there are capped with H or OH. That potential chose which silanols to condense, and annealed the top, and r²SCAN+rVV10 then chose among several forms. This is one patch of 1.5 nm² of one glass, whose sites differ from each other and from other patches'. It has strained small rings, and hollows about 5 Å deep. Its two silanols are a vicinal pair, with no hydrogen bond. One top Si is strongly flattened, and may be unusually reactive. All that, and any count in its name, describes the surface as it was first made. A further search with nothing added, on learned potentials and then in DFT, found a rearranged form, which is the start here. Its energy against the first, in eV a cell, is -2.41 in r²SCAN+rVV10, -2.19 in RPBE and -2.13 in rev-vdW-DF2. Back bonds broken: 4 Si–O. New ones: 4 Si–O. Pairs of tetrahedra that share an edge, which may be unusually reactive: 1, against 0 at first. A real surface needn't have this form. The modified layer is the lowest, in r²SCAN+rVV10 in our DFT code, of those that learned potentials proposed after 4,979 trial structures. A plasma leaves a layer that is less ordered, and often thicker. Its lattice is r²SCAN+rVV10's, from our DFT code. Its free atoms were relaxed in r²SCAN in VASP, to a largest force of 0.04 eV/Å.", "threshold_in_r²SCAN": {"eV": 0.693, "between_eV": [0.6771, 0.7143], "found": "where the spare energy vanishes, by interpolation", "the_Cl_leaves_just_above_it_as": "HCl", "ratio_to_the_frozen_removal_energy": 0.97}, "the_kicked_atoms": {"about": "In r²SCAN, before the kick. Bonds are judged by distance, up to 1.25 times the covalent radii's sum, but none is counted between a compound's cations, and only one for an H on a non-metal. Bader's charges scatter by about 0.1 e between like atoms.", "kicked_mass_Da": 36.5, "depth_of_the_Cl_under_the_highest_atom_Å": 1.35, "bonds_to_the_rest_Å": "none", "bonds_within_the_group_Å": {"Cl–H": [1.36]}, "nearest_contact": "H–O, at 1.53 Å. With no bond by that rule, it may still be held by its charge or by hydrogen bonds.", "Bader_charges_e": {"the_kicked_Cl": -0.52, "the_whole_group": -0.04}, "the_slab's_gap_on_these_k_points_eV": 6.19}, "frozen_removal_energy": {"about": "The energy to take the kicked atoms far away with every atom frozen, theirs and the slab's, as single points on the r²SCAN structure. The slab and the free atoms are each neutral, and each the lowest that a few starting spins led to. The other methods start from r²SCAN's electronic states, and only rVV10 has long-range dispersion. Nothing relaxes, so it's more than a desorption energy.", "eV": {"r²SCAN": 0.71, "r²SCAN+rVV10": 0.85, "PBEsol": 0.76, "RPBE": 0.36, "HSE06": 0.59}, "the_methods": "agree that it costs energy", "spread_eV": 0.49, "spread_%_of_r²SCAN's": 68.7, "moments_in_r²SCAN_μB": {"free HCl": 0, "the slab that is left": 0.0}}, "trials_in_r²SCAN": [{"kick_eV": 0.6771, "outcome": "HCl comes clear, but would fall back", "after_fs": 465, "steps_calculated": 310, "highest_rise_of_the_group's_centre_Å": 5.12, "kinetic_energy_along_the_normal_eV": 0.05, "binding_that_remains_eV": 0.08, "spare_eV": -0.03, "drift_of_the_total_energy_%_of_the_kick": 0.4}, {"kick_eV": 0.7143, "outcome": "HCl leaves", "after_fs": 387, "steps_calculated": 258, "highest_rise_of_the_group's_centre_Å": 4.92, "kinetic_energy_along_the_normal_eV": 0.11, "binding_that_remains_eV": 0.07, "spare_eV": 0.04, "drift_of_the_total_energy_%_of_the_kick": -0.5}, {"kick_eV": 0.7788, "outcome": "HCl leaves", "after_fs": 324, "steps_calculated": 216, "highest_rise_of_the_group's_centre_Å": 4.72, "kinetic_energy_along_the_normal_eV": 0.19, "binding_that_remains_eV": 0.07, "spare_eV": 0.13, "drift_of_the_total_energy_%_of_the_kick": -1.2}, {"kick_eV": 1.298, "outcome": "HCl leaves", "after_fs": 198, "steps_calculated": 132, "highest_rise_of_the_group's_centre_Å": 4.49, "kinetic_energy_along_the_normal_eV": 0.74, "binding_that_remains_eV": 0.07, "spare_eV": 0.68, "drift_of_the_total_energy_%_of_the_kick": -0.1}], "the_slowest_flight_that_left": {"about": "In r²SCAN, after the kick of 0.7143 eV. The rise, the kinetic energy and the pull are along the normal, for the centre of mass of the kicked atoms with any ligands that hung on them, less any that have broken away. Their moment is that within the PAW spheres, which hold only part of it.", "columns": ["fs", "rise_Å", "kinetic_energy_eV", "the_cell's_potential_energy_eV", "pull_back_eV_per_Å", "moment_μB"], "rows": [[26.8, 0.51, 0.65, 0.04, 0.09, 0.0], [53.8, 1.01, 0.6, 0.09, 0.18, 0.0], [83.8, 1.52, 0.52, 0.15, 0.11, 0.0], [115.3, 2.02, 0.43, 0.23, 0.2, 0.0], [149.8, 2.51, 0.35, 0.31, 0.13, 0.0], [187.3, 3.0, 0.29, 0.35, 0.13, 0.0], [230.8, 3.51, 0.23, 0.39, 0.11, 0.0], [278.8, 4.0, 0.18, 0.43, 0.1, 0.0], [334.3, 4.5, 0.13, 0.45, 0.07, 0.0]], "hardest_pull_eV_per_Å": 0.2, "at_a_rise_of_Å": 1.11, "as_HCl_comes_clear": {"angle_from_the_normal_deg": 42, "kinetic_energy_of_its_sideways_motion_eV": 0.09, "kinetic_energy_of_its_rotation_and_vibration_eV": 0.0, "kinetic_energy_of_the_slab_eV": 0.04, "largest_move_of_an_atom_of_the_slab_Å": 0.21}}, "tests_of_the_method": {"The frozen removal energy in r²SCAN on a shifted 2×2 mesh": {"eV": 0.71, "difference_eV": 0.0, "difference_%": 0.3}}, "structure": {"about": "In Å, with atoms counted from 0.", "cell": [[12.048, 0.0, 0.0], [-0.184, 12.041, 0.0], [0.0, 0.0, 25.3]], "symbols": ["O", "Si", "Si", "Si", "O", "Si", "O", "O", "O", "O", "O", "O", "O", "O", "O", "O", "Si", "Si", "Si", "Si", "Si", "O", "O", "O", "O", "O", "H", "H", "O", "O", "H", "H", "H", "H", "Si", "Si", "O", "O", "O", "O", "Si", "O", "O", "Si", "O", "Si", "O", "Si", "O", "Si", "Si", "Si", "O", "O", "O", "Si", "Si", "O", "Si", "O", "Si", "Si", "Si", "Si", "O", "O", "O", "O", "Si", "Si", "Si", "Si", "O", "O", "O", "O", "O", "O", "O", "O", "O", "O", "O", "O", "O", "O", "O", "O", "O", "O", "O", "O", "O", "H", "H", "H", "Cl", "Cl", "H", "H", "Cl", "Cl", "H"], "positions": [[8.161, 3.645, 3.092], [6.606, 3.958, 3.436], [6.571, 8.685, 3.449], [0.771, 0.764, 3.654], [7.192, 10.182, 3.744], [9.444, 3.98, 4.027], [5.076, 8.57, 4.086], [7.549, 7.546, 4.092], [5.941, 2.668, 4.148], [2.237, 0.405, 4.21], [6.488, 5.182, 4.481], [9.145, 0.083, 4.704], [11.695, 0.874, 4.784], [9.067, 5.368, 4.81], [3.884, 10.753, 4.875], [9.703, 2.679, 4.951], [7.654, 6.183, 4.968], [7.948, 10.878, 5.0], [10.2, 1.178, 5.301], [4.285, 9.267, 5.312], [3.326, 0.06, 5.346], [8.806, 9.659, 5.647], [2.968, 8.441, 5.835], [6.863, 11.426, 6.101], [5.329, 9.28, 6.562], [2.308, 11.819, 6.685], [5.891, 4.253, 2.189], [6.495, 8.504, 2.0], [0.771, 2.226, 2.933], [0.269, 11.59, 2.618], [10.634, 4.226, 3.212], [2.94, 4.14, 3.884], [1.397, 2.37, 2.221], [11.44, 11.547, 2.236], [2.925, 4.295, 5.345], [5.303, 2.539, 5.621], [4.458, 1.168, 5.649], [2.878, 5.88, 5.561], [4.308, 3.746, 5.972], [7.444, 6.441, 6.547], [2.853, 7.051, 6.647], [6.525, 2.695, 6.654], [10.24, 1.053, 6.919], [9.297, 9.585, 7.182], [10.822, 10.038, 7.371], [1.248, 3.252, 7.698], [9.102, 8.105, 7.735], [7.144, 11.593, 7.707], [8.989, 3.248, 7.691], [5.103, 8.351, 7.92], [7.879, 7.077, 7.967], [7.51, 2.598, 7.903], [1.465, 6.924, 7.465], [7.818, 1.028, 8.114], [8.356, 10.581, 8.067], [2.033, 0.255, 8.163], [11.536, 10.473, 8.759], [5.937, 11.336, 8.753], [0.883, 6.078, 8.728], [0.41, 9.249, 9.247], [3.488, 10.235, 9.965], [6.15, -0.467, 10.39], [1.104, 8.475, 10.489], [10.865, 7.574, 12.193], [4.197, 7.033, 7.574], [10.439, 10.748, 9.934], [8.565, 6.019, 8.986], [1.735, 3.551, 6.173], [10.322, 2.315, 7.941], [9.902, 2.803, 10.793], [10.013, 5.826, 9.716], [6.845, 2.564, 10.747], [11.69, 3.09, 7.622], [2.805, 11.523, 9.225], [4.217, 9.206, 8.954], [7.482, -1.121, 11.051], [6.542, 7.857, 8.5], [8.387, 2.443, 11.233], [1.987, 1.895, 8.251], [6.814, 3.181, 9.24], [-0.745, 5.973, 8.721], [0.53, -0.241, 8.462], [9.951, -1.033, 12.612], [10.179, 6.939, 10.873], [1.513, 4.564, 8.643], [10.317, 1.888, 9.508], [1.364, 6.924, 10.04], [12.17, 8.45, 11.775], [6.162, 1.104, 10.741], [10.024, 4.357, 10.389], [4.621, 10.861, 10.941], [2.435, 9.34, 10.821], [9.766, 8.502, 12.932], [9.533, 10.961, 9.657], [7.41, -2.073, 11.294], [10.429, -0.962, 11.763], [11.419, 6.081, 13.438], [7.049, 8.008, 12.084], [8.321, 8.186, 12.542], [9.804, 9.531, 12.864], [11.136, 2.363, 12.314], [5.823, 3.777, 11.974], [9.039, -0.793, 12.373]], "held_atoms": [0, 1, 2, 3, 4, 5, 6, 7, 8, 9, 10, 11, 12, 13, 14, 15, 16, 17, 18, 19, 20, 21, 22, 23, 24, 25, 26, 27, 28, 29, 30, 31, 32, 33], "kicked_atoms": [97, 98], "direction_of_the_kick": [0, 0, 1], "moves_of_over_0.2_Å_by_the_end_of_the_trial_at_0.7143_eV": {"O 92": [0.1, -0.08, 0.16], "Cl 97": [0.9, 1.15, 4.96], "H 98": [0.25, 0.59, 3.46]}}, "run_times": ["r²SCAN relaxation in VASP (103 atoms): 761 s on 32 vCPUs (AMD EPYC).", "single point in VASP (r²SCAN), 8 runs (101 to 103 atoms): 57 to 159 s each on 32 vCPUs (AMD EPYC, Intel Xeon).", "single points of a free atom or molecule in VASP, in several spin states (r²SCAN), 5 runs (2 atoms): 54 to 75 s each on 16 vCPUs (AMD EPYC, Intel Xeon).", "a leg of a r²SCAN trajectory in VASP, 5 runs (103 atoms): 780 to 4,527 s each on 32 vCPUs (AMD EPYC, Intel Xeon).", "single points in VASP (r²SCAN, r²SCAN+rVV10, PBEsol, RPBE), 2 runs (101 to 103 atoms): 97 to 129 s each on 32 vCPUs (AMD EPYC, Intel Xeon).", "single points of a free atom or molecule in VASP, in several spin states (r²SCAN, r²SCAN+rVV10, PBEsol, RPBE) (2 atoms): 100 s on 16 vCPUs (Intel Xeon).", "r²SCAN single point in VASP, with Bader's charges by critic2 (103 atoms): 141 s on 32 vCPUs (AMD EPYC).", "single points in VASP (r²SCAN, HSE06), 2 runs (101 to 103 atoms): 380 to 437 s each on 32 vCPUs (AMD EPYC).", "single points of a free atom or molecule in VASP, in several spin states (r²SCAN, HSE06) (2 atoms): 48 s on 16 vCPUs (AMD EPYC)."]}